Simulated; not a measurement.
{"formula": "Sr2In7Sn", "space_group": "P-4m2", "property": "plasma frequency and Fermi velocity", "method": {"name": "r²SCAN", "program": "The DFT code and BoltzTraP2 26.3.1", "known_error": "In our tests on 28 metals, its plasma frequencies missed the measured ones by 13% in the median and were mostly too high, most of all in the magnets Fe and FeSn, at 1.7 and 2.6 times the measured."}, "notes": ["BoltzTraP2 interpolated the bands from 8531 irreducible k-points. The sums over the Fermi surface are at 300 K, without spin–orbit coupling. The plasma frequency is Drude's, unscreened. All electrons are taken to have one mean free path λ, which isn't calculated. Correlations that make electrons heavier are left out.", "The remaining notes are on the crystal's structure and ground state.", "r²SCAN puts grey tin, the reference for Sn, about 0.1 eV per atom too far below white tin, the metal (against the real difference in Mehl et al., arXiv:2010.07168). So a metal's formation energy can be about 0.1 eV too high for each Sn atom, as our fit to measured intermetallics also finds, with a wide scatter. That changes its energy above the hull only where elemental Sn is a competing phase."], "structure": {"cell": {"a": 4.999, "c": 11.901}, "sites": [["Sr", "2g", 0, 0.5, 0.2494], ["In", "1a", 0, 0, 0], ["In", "1b", 0.5, 0.5, 0], ["In", "1c", 0.5, 0.5, 0.5], ["In", "2g", 0, 0.5, 0.6331], ["In", "2g", 0, 0.5, 0.8669], ["Sn", "1d", 0, 0, 0.5]], "relaxed_in": "r²SCAN", "starting_structure": "a guess, made by putting other elements into a known structure and scaling its cell"}, "values": {"plasma_frequency_eV": 4.67, "rms_fermi_velocity_1e5_m_per_s": 9.47, "resistivity_times_mean_free_path_1e-16_ohm_m2": 23.1, "lowest_plasma_frequency_eV": 1.83, "highest_plasma_frequency_eV": 5.57, "resistivity_times_mean_free_path_along_best_axis_1e-16_ohm_m2": 16.6, "resistivity_times_mean_free_path_along_worst_axis_1e-16_ohm_m2": 105}, "ground_state": {"method": "r²SCAN", "program": "dft", "energy_above_hull_meV_per_atom": 26, "magnetic_order": "none"}, "notes_on_the_results": {"notes": ["The plasma frequency is 5.57 eV in the ab plane and 1.83 along c, with a root mean square of 4.67. On their own k-mesh, these sums have 0.28 states per eV and atom at the Fermi level.", "The resistivity times λ is 16.6 × 10⁻¹⁶ Ω m² in the ab plane and 105 along c, with a harmonic mean of 23.1."]}, "run_times": {"this_property": ["r²SCAN single point with band energies (10 atoms, 144 k-points, bands at 40 k-points): 32 s on 4 vCPUs (AMD EPYC).", "r²SCAN single point with band energies, 16 runs (10 atoms, 144 k-points): from 9 s (bands at 84 k-points) to 2.7 min (bands at 2,132 k-points) on 16 vCPUs, summing to 19 min.", "BoltzTraP2, band interpolation and Boltzmann transport, 5 runs (10 atoms, 7 bands): from 6 s (40 irreducible k-points) to 16 s (1,176 irreducible k-points) on 4 vCPUs (AMD EPYC), summing to 50 s.", "BoltzTraP2, band interpolation and Boltzmann transport, 2 runs (10 atoms, 7 bands): 63 s (3,200 irreducible k-points) and 9.0 min (8,531 irreducible k-points) on 32 vCPUs (AMD EPYC).", "Together these used 10 vCPU-hours."]}}